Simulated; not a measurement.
{"formula": "RhIn", "space_group": "Pm-3m", "property": "pair of antisites", "of": {"defect": "In and Rh on each other's sites", "charge": 0}, "method": {"name": "r²SCAN supercell, relaxed in a fixed cell", "program": "dft", "known_error": "It wasn't checked against measurement; in seven tests a larger cell changed it by up to 0.34 eV, and may change it by more where the two atoms aren't neighbours or leave their sites."}, "notes": ["Two nearby atoms of unlike elements, from among In and Rh, were exchanged in a supercell of 54 atoms that repeats every 9.6 Å, and all atoms were relaxed in the fixed cell."], "values": {"energy_to_exchange_two_nearby_atoms_eV": 3.42}, "structure": {"cell": {"a": 3.204}, "sites": [["Rh", "1a", 0, 0, 0], ["In", "1b", 0.5, 0.5, 0.5]], "relaxed_in": "r²SCAN", "starting_structure": "a measured one from the Crystallography Open Database"}, "ground_state": {"method": "r²SCAN", "program": "dft", "energy_above_hull_meV_per_atom": 0, "magnetic_order": "none"}, "notes_on_the_results": {"notes": ["The pair is In–Rh (2.77 Å), whose exchange takes 3.42 eV.", "The mean distance to the atoms that were nearest to each site goes from 2.77 to 2.77 Å with Rh on In's site and from 2.77 to 2.89 Å with In on Rh's site.", "A learned potential (PET-OMat) gave DFT its first guess, and found no other low minimum by pushing the atoms around this pair, leaving aside any in which it goes back."]}, "run_times": {"this_property": ["The learned potential PET-OMat, relaxations of a supercell with an antisite pair (54 atoms, 1 defect position): 14 s on 16 vCPUs (AMD EPYC).", "r²SCAN relaxation in a fixed cell, 2 runs (54 atoms, 3×3×3 k-mesh): 2.1 min (4 steps) and 6.4 min (6 steps) on 16 vCPUs.", "r²SCAN single point, 3 runs (54 atoms): from 2.1 min to 10 min (both of those: 3×3×3 k-mesh, spin-polarised) on 16 vCPUs, summing to 21 min.", "r²SCAN single point, 2 runs (2 atoms): 1 s (9×9×9 k-mesh) and 4 s (6,912 k-points) on 4 vCPUs (Intel Xeon).", "Together these used 8.1 vCPU-hours.", "Its runs, timed or not, include those on the perfect crystal."]}}